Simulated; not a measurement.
{"formula": "Pt2NiAl", "space_group": "Fm-3m", "property": "magnetic ordering temperature, exchange couplings and magnons", "method": {"name": "r²SCAN linear response, with a classical Monte Carlo", "program": "The DFT code and UppASD 6.0.2"}, "notes": ["The spins are turned slightly, with all the electrons free to relax, and the energy is mapped on E = −Σ J e·e over pairs of unit vectors, so a positive J favours parallel spins.", "The model leaves out anisotropy, which can hold a collinear order against a small gain.", "The Curie–Weiss temperature is much rougher than an ordering temperature, and can have the wrong sign where couplings compete.", "A coupling's neighbours are the number of such pairs that an atom of its first site has, on average.", "The values leave out spin–orbit coupling.", "The remaining notes are on the crystal's structure and ground state.", "r²SCAN can give a metal moments that are too large, or that the real one lacks, and can choose the wrong order."], "caution": "Some of these results are doubtful; see the notes after them.", "structure": {"cell": {"a": 6.012}, "sites": [["Pt", "8c", 0.25, 0.25, 0.25], ["Ni", "4a", 0, 0, 0], ["Al", "4b", 0.5, 0.5, 0.5]], "relaxed_in": "r²SCAN", "starting_structure": "a calculated one from the Alexandria database"}, "values": {"curie_temperature_K": null, "mean_field_temperature_K": null, "curie_weiss_temperature_K": 43, "model_keeps_the_order": false, "magnon_bandwidth_meV": null, "mean_spins_with_what_they_induce_μB": {"Ni": 0.45}, "chief_couplings": [{"pair": "Ni–Ni", "distance_Å": 4.25, "neighbours": 12, "J_meV": 1.83}, {"pair": "Ni–Ni", "distance_Å": 6.01, "neighbours": 6, "J_meV": 0.13}, {"pair": "Ni–Ni", "distance_Å": 8.5, "neighbours": 12, "J_meV": -0.18}, {"pair": "Ni–Ni", "distance_Å": 9.51, "neighbours": 24, "J_meV": 0.16}, {"pair": "Ni–Ni", "distance_Å": 10.41, "neighbours": 8, "J_meV": -0.32}, {"pair": "Ni–Ni", "distance_Å": 11.25, "neighbours": 48, "J_meV": -0.17}]}, "ground_state": {"method": "r²SCAN", "program": "dft", "energy_above_hull_meV_per_atom": 84, "magnetic_order": "ferromagnetic"}, "notes_on_the_results": {"notes": ["In this calculation it is a metal.", "All of one atom's couplings add up to: Ni +11.1 meV. The model fades them out between 12 and 24 Å, and each sum is of the faded ones, though the chief couplings are given whole.", "Cooled in UppASD, the model ends in a spiral with a period of about 18 Å, 3.9 meV per spin below this order. That gain is 41.2% of the cooled state's energy. In that state the Ni–Ni pairs at 4.25 Å that are parallel in this order have a mean cosine of +0.67, and the Ni–Ni pairs at 11.25 Å that are parallel in this order have a mean cosine of −0.33.", "In a classical Monte Carlo (UppASD) the cooled state orders at 45 K, against 73 K in mean field. Since that state isn't the collinear order that was calculated, neither of its temperatures is given as a value. Couplings from small turns may not hold so far from the calculated order, so they suggest only that turning some spins would lower it. Moments this small change their size as they turn, which the model leaves out, so the temperatures may be wrong by a factor of two or more.", "The response is on a k-mesh of 1,728 points, with a smearing of 0.1 eV.", "A metal's distant couplings converge slowly. In our test on 142 metals of up to 16 atoms, by the force theorem, a k-mesh 1.5 times as fine, with the couplings faded out by 36 Å, changed the mean-field temperature by a median 1%. It changed those stiffnesses and magnon speeds that we would give as values by a median 3%, and one in ten by over 14%, and it reversed the order's stability against small turns in 9 of the metals.", "The remaining notes are on the crystal's structure and ground state.", "The crystal lies 84 meV per atom above another structure of this formula, one from Alexandria in space group P4/mmm."]}, "run_times": {"this_property": ["r²SCAN single point (4 atoms, 7×7×7 k-mesh, spin-polarised, light settings): 6 s on 4 vCPUs (Intel Xeon).", "r²SCAN single point with exchange couplings (4 atoms, 12×12×12 k-mesh, spin-polarised): 4.6 min on 4 vCPUs (Intel Xeon).", "UppASD, classical Heisenberg Monte Carlo temperature scan with the model's ground state (1 spin and 527 couplings per cell, supercells of some thousands of spins): 21 min on 2 vCPUs (AMD EPYC).", "Together these used 61 vCPU-minutes."]}}